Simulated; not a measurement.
{"formula": "TiCl2", "space_group": "P-3m1", "property": "relaxed structure and ground state", "method": {"name": "vdW-DF2", "program": "VASP 6.6.1", "in_general": "The crystal is relaxed with density functional theory in VASP, a plane-wave PAW code, using vdW-DF2, a nonlocal van der Waals functional, with spin. DFT starts from a learned potential's guess (PET-MAD or PET-OMat) where that lies near the starting structure, and from the starting structure too where the guess goes far. A few collinear magnetic orders are tried wherever a moment survives, and the relaxation keeps the starting symmetry unless such an order lowers it. All this is at 0 K, for perfectly ordered crystals, without zero-point energy, spin–orbit coupling or a Hubbard U. VASP gives the energies, forces and stresses, and our own optimiser moves the atoms and the cell, with the stress corrected for the finite cutoff."}, "caution": "Some of these results are doubtful; see the notes after them.", "structure": {"cell": {"a": 3.707, "c": 5.973}, "sites": [["Ti", "1a", 0, 0, 0], ["Cl", "2d", "1/3", "2/3", 0.2428]], "relaxed_in": "vdW-DF2", "starting_structure": "a calculated one from the Materials Project", "before_relaxation": {"space_group": "P-3m1", "cell": {"a": 3.527, "c": 6.824}, "sites": [["Ti", "1a", 0, 0, 0], ["Cl", "2d", "1/3", "2/3", 0.2195]]}}, "values": {"volume_Å3_per_atom": 23.69, "density_g_per_cm3": 2.78, "formation_energy_eV_per_atom": -1.716, "band_gap_eV": 0.43, "least_direct_gap_eV": 0.5, "magnetic_order": "antiferromagnetic", "net_spin_moment_μB_per_formula_unit": 0.0, "largest_atomic_spin_moment_μB": 1.42}, "measured": ["Measured at an unlisted temperature: a = 3.561 Å and c = 5.875 Å (Wyckoff, Crystal Structures, volume 1, 1963; COD 9009121). The relaxed volume is 10.2% larger. Only the cell is compared, since that entry's coordinates are uncertain."], "notes_on_the_results": {"notes": ["Relaxed TiCl₂: space group P-3m1, 3 atoms in the primitive cell, 23.69 Å³ per atom, 2.78 g/cm³", "Neighbours: Ti has 6 Cl at 2.59 Å [TiCl₆ octahedron]. Cl has 3 Ti at 2.59 Å. The shortest Ti–Ti distance is 3.71 Å.", "The strongest bonds, judged by their lengths, form layers, and the shortest contact between those is Cl–Cl at 3.74 Å.", "DFT ends in this structure both from the starting structure and from a learned potential's guess.", "Formation energy: −1.716 eV per atom, from hcp Ti (space group P6_3/mmc) and Cl₂ molecules.", "Magnetism: undecided, since the states that were compared may fill their orbitals differently. The results here are for the one that ends lowest, which is antiferromagnetic, with no net moment. Spins are opposed in 2/3 of the Ti–Ti pairs at 3.71 Å. The spins form alternating (100) layers, 3.2 Å apart. The moments within atomic spheres, whose radii are about 0.4 of each atom's shortest bond and so grow with it, are Ti ±1.42 μB.", "This is the lowest state found from 11 collinear starts. On the structure relaxed from parallel spins, rougher runs with fewer k-points give the states these energies in meV per Ti, by the share of Ti–Ti pairs that are opposed: this order (2/3 at 3.78 Å, none at 5.89 Å and 2/3 at 6.55 Å), −59; 2/3 at 3.78 Å, all at 5.89 Å and 2/3 at 6.55 Å, −59; 2/3 at 3.78 Å, none at 5.89 Å and 1/3 at 6.55 Å, −54; 2/3 at 3.78 Å, all at 5.89 Å and 1/3 at 6.55 Å, −54; parallel, 0. With each relaxed and with the full k-points, this state lies 69 meV per Ti below parallel spins. The list leaves out further states, from 0.0 up.", "This order drops a symmetry axis through the Ti ions, whose partly filled d level can then take a filling of its orbitals that parallel spins may have missed. So its difference from parallel spins may not be a coupling of the spins and isn't counted as one, and the order is in doubt.", "This order strains the crystal by up to 0.5%, which is averaged out in the structure above. Before that averaging, Ti has 6 Cl (4 at 2.58 and 2 at 2.60 Å).", "Band gap (vdW-DF2): 0.43 eV, indirect. The least direct gap is 0.50 eV. That is in the zone of the magnetic cell, which is twice as large as the crystal's primitive cell and folds its bands."], "on_the_method": {"caveats": ["This order drops a symmetry axis through the Ti ions, whose partly filled d level can then take a filling of its orbitals that parallel spins may have missed. So its difference from parallel spins may not be a coupling of the spins and isn't counted as one, and the order is in doubt."]}}, "run_times": {"this_calculation": ["VASP, vdW-DF2 single point, 18 runs: from 12 s (3 atoms, 144 k-points, light settings) to 2.4 min (12 atoms, 48 k-points, spin-polarised, light settings) on 16 vCPUs (AMD EPYC), summing to 15 min.", "The learned potential PET-OMat, finite-difference Hessian to precondition DFT's relaxation, 9 runs: from 5 s (3 atoms) to 8 s (6 atoms) on 4 vCPUs, summing to 59 s.", "VASP, vdW-DF2 relaxation, 9 runs (spin-polarised): from 60 s (3 atoms, 144 k-points, 3 steps) to 16 min (3 atoms, 375 k-points, 15 steps) on 16 vCPUs, summing to 37 min.", "VASP, vdW-DF2 single point with band energies (6 atoms, 144 k-points, bands at 341 k-points, spin-polarised): 3.0 min on 16 vCPUs (AMD EPYC).", "Together these used 15 vCPU-hours."]}}